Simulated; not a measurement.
{"formula": "V2Se", "space_group": "C2/m", "property": "altermagnetism and spin splitting", "method": {"name": "r²SCAN", "program": "dft", "known_error": "Its classing of a given order agreed with a second analysis for all 137 antiferromagnets in our tests, so it is as sure as the calculated order and structure."}, "notes": ["In the calculated order, spins are opposed in all of the V1–V4 pairs at 2.61 Å and in all of the V3–V3 pairs at 2.62 Å. An element's sites are numbered as they come in the structure. The real crystal's pattern can be another.", "The remaining notes are on the crystal's structure and ground state.", "r²SCAN can give a metal moments that are too large, or that the real one lacks, and can choose the wrong order.", "r²SCAN's large moments on V made several metals' volumes over 5% too large in our tests."], "structure": {"cell": {"a": 13.33, "b": 3.294, "c": 8.713, "beta": 86.57}, "sites": [["V", "4i", 0.0834, 0, 0.0871], ["V", "4i", 0.2104, 0, 0.3618], ["V", "4i", 0.2618, 0, 0.883], ["V", "4i", 0.4099, 0, 0.1451], ["Se", "4i", 0.1489, 0, 0.6435], ["Se", "4i", 0.4278, 0, 0.6973]], "relaxed_in": "r²SCAN", "starting_structure": "a calculated one from the Alexandria database"}, "values": {"is_altermagnet": false, "largest_spin_moment_within_a_sphere_μB": 1.61}, "ground_state": {"method": "r²SCAN", "program": "dft", "energy_above_hull_meV_per_atom": 115, "magnetic_order": "antiferromagnetic"}, "notes_on_the_results": {"notes": ["It isn't an altermagnet, since a translation takes one spin's atoms to the other's, which makes the two spins' bands the same at every k-point. None of the orders that were searched is one."]}}